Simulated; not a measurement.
{"formula": "Mg7NiO8", "space_group": "P4/mmm", "property": "effective masses", "method": {"name": "r²SCAN+U without spin–orbit coupling or phonons, as the bare bands' conductivity masses, averaged over each edge's carriers at 300 K", "program": "The DFT code and BoltzTraP2 26.3.1", "known_error": "We have no test on magnets or on bands as narrow as its electrons', whose masses depend strongly on the functional and the U, and whose real carriers often hop as small polarons."}, "notes": ["A carrier's mass is the harmonic mean over directions.", "The distance to the next band is the least at one k-point, among the states within 0.1 eV of the edge.", "The moments are held in their order, which a real crystal may have lost at 300 K. Another order, even of nearly the same energy, can halve or double a heavy mass.", "Values are capped at 50 mₑ. A heavier mass is only rough, and the interpolation's noise can make it far too light.", "The calculated cell is nearly 16 copies of a smaller one. That folds the bands, so the next band can be the same one, brought from another wavevector.", "These masses can depend strongly on the U, and with the same U two codes differed by a quarter in one of our tests. Real carriers in such a crystal may hop as small polarons, which are left out.", "The remaining notes are on the crystal's structure and ground state.", "In our tests on oxides of divalent Mn or Ni, the gap in r²SCAN with a U was mostly too narrow, by up to 1.8 eV.", "r²SCAN+U can choose the wrong magnetic order, or give one to a crystal that really has none."], "values": {"electron_mass_mₑ": 3.1, "electron_masses_by_direction_mₑ": {"in the ab plane": 2.1, "along c": "over 50"}, "electron_density_of_states_mass_mₑ": 4.8, "effective_density_of_conduction_states_at_300_K_per_cm3": 2.6e+20, "distance_to_the_next_conduction_band_of_its_spin_eV": 0.28, "hole_mass_mₑ": 2.6, "hole_masses_by_direction_mₑ": {"in the ab plane": 2.3, "along c": 3.5}, "hole_density_of_states_mass_mₑ": 7.8, "effective_density_of_valence_states_at_300_K_per_cm3": 5.5e+20, "distance_to_the_next_valence_band_of_its_spin_eV": 0.0}, "structure": {"cell": {"a": 4.203, "c": 8.398}, "sites": [["Mg", "1a", 0, 0, 0], ["Mg", "1b", 0, 0, 0.5], ["Mg", "1c", 0.5, 0.5, 0], ["Mg", "4i", 0, 0.5, 0.2512], ["Ni", "1d", 0.5, 0.5, 0.5], ["O", "2e", 0, 0.5, 0.5], ["O", "2f", 0, 0.5, 0], ["O", "2g", 0, 0, 0.2507], ["O", "2h", 0.5, 0.5, 0.2492]], "relaxed_in": "r²SCAN+U (U = 2.4 eV on Ni)", "starting_structure": "a calculated one, made by putting other elements into a structure from the Materials Project or the Crystallography Open Database and relaxing it with the learned potential PET-OMat"}, "ground_state": {"method": "r²SCAN+U", "program": "dft", "energy_above_hull_meV_per_atom": 1, "magnetic_order": "antiferromagnetic"}, "notes_on_the_results": {"notes": ["Electrons: 2.09 mₑ in the ab plane and 1900 along c, with a harmonic mean of 3.14. Their density-of-states mass, with all bands and valleys, is 4.80 mₑ. At the edge's own wavevector, the next band of its spin lies 0.43 eV higher. Among the states within 0.1 eV of the edge, that vertical distance falls to about 0.28 eV."]}, "run_times": {"this_property": ["r²SCAN+U single point with band energies, 6 runs (32 atoms, 147 k-points, spin-polarised): from 21 s (bands at 9 k-points) to 4.7 min (bands at 320 k-points) on 16 vCPUs (AMD EPYC), summing to 10 min.", "BoltzTraP2, band interpolation and Boltzmann transport (32 atoms, 16 bands, 405 irreducible k-points): 13 s on 4 vCPUs (Intel Xeon).", "Together these used 2.7 vCPU-hours."]}}